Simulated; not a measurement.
{"formula": "Mn2GaCr3Se8", "space_group": "R-3m", "property": "refractive index and optical absorption", "method": {"name": "r²SCAN by independent particles, moved to HSE06's gap, without excitons, local fields, phonons or spin–orbit coupling", "program": "dft", "known_error": "We have no test on magnets, and in our tests on 54 other crystals with direct gaps over 1.2 eV, it missed the refractive index measured below the gap by 3% on average."}, "notes": ["In a magnet one shift for all transitions is crude, and those within an ion's own shell, which colour many such crystals, are missing.", "HSE06 can open a false gap in a magnetic chalcogenide, pnictide or intermetallic compound of V, Cr, Fe, Co or Ni that is really a metal, or make a real gap far too wide: in one of our tests three times the measured one.", "The onsets share the error of HSE06's gap. In our tests on 44 magnetic insulators of 3d metals, HSE06 missed the measured gap, mostly an edge of absorption, by 0.7 eV on average, and was usually too wide.", "The remaining notes are on the crystal's structure and ground state.", "r²SCAN can choose the wrong magnetic order, or give one to a crystal that really has none."], "caution": "The crystal's structure or ground state is in some doubt; see the notes after the results.", "values": {"refractive_index_at_long_wavelengths": 3.04, "electronic_permittivity": 9.23, "refractive_index_at_589_nm": 3.82, "refractive_index_at_589_nm_by_polarisation": {"across c": 3.77, "along c": 3.92}, "birefringence_at_long_wavelengths": 0.043, "birefringence_at_589_nm": 0.152, "abbe_number": null, "onset_of_direct_absorption_at_1_per_μm_eV": 1.16, "onset_above_band_gap_eV": 0.1, "onset_of_direct_absorption_at_10_per_μm_eV": 2.15, "direct_absorption_at_589_nm_per_μm": 6.6, "efficiency_of_an_ideal_solar_cell_0.5_μm_thick_by_direct_absorption_percent": 24.8}, "structure": {"cell": {"a": 7.552, "c": 18.51}, "sites": [["Mn", "6c", 0, 0, 0.3757], ["Ga", "3a", 0, 0, 0], ["Cr", "9d", 0.5, 0, 0.5], ["Se", "6c", 0, 0, 0.2387], ["Se", "18h", 0.1536, 0.8464, 0.0881]], "relaxed_in": "r²SCAN", "starting_structure": "a calculated one, made by putting other elements into a structure from the Materials Project or the Crystallography Open Database and relaxing it with the learned potential PET-OMat"}, "ground_state": {"method": "r²SCAN", "program": "dft", "energy_above_hull_meV_per_atom": 32, "magnetic_order": "antiferromagnetic"}, "notes_on_the_results": {"notes": ["Every transition is moved up by 0.43 eV, which makes the least direct gap 1.06 eV, as in HSE06. That is also its band gap.", "The transition across r²SCAN's least direct gap is weak: its Kane energy 2|p|²/m is 0.89 eV, as a mean over polarisations (1.3 across c and 0.00 along c). That is summed over the 2 transitions within about 0.03 eV of the lowest. The first transition at that point whose mean Kane energy is 1 eV or more lies 1.36 eV higher.", "Some polarisation reaches 1 per μm at 1.10 eV, and at 1.74 eV all of them do, a spread of 0.64 eV. By axis, it is first reached at 1.10 eV across c and 1.63 eV along c. In between, the strongest absorption falls back to 0.85 per μm, at 1.59 eV.", "Up to 8 eV, the mean ε₂, smoothed, has peaks of 0.51 at 1.3 eV and 11 at 3.5 eV.", "Light of 589 nm lies above the direct gap, so the index there is the real part of a complex one, which we haven't tested and which can change fast with the wavelength. The mean index doesn't rise from 656 nm to 486, where it is 3.50 and 3.35, so it has no Abbe number.", "Sunlight (AM1.5G) offers 45.3 mA/cm² above the band gap of 1.06 eV, of which a film 500 nm thick on a mirror, with no reflection at its front, absorbs 35.4. With only the radiative loss of a perfect absorber with that gap, a film's efficiency would be 24.8%.", "The remaining notes are on the crystal's structure and ground state.", "Without a U, the gap in r²SCAN of a compound with moments on an open d shell can be several times too narrow."]}, "run_times": {"this_property": ["HSE06 single point with band energies (28 atoms, 16 k-points, bands at 3 k-points, spin-polarised): 46 s on 32 vCPUs (AMD EPYC).", "PBEsol+U single point, 6 runs (28 atoms, 4 k-points, spin-polarised): 11 to 31 s each on 4 vCPUs, summing to 1.7 min.", "PBEsol+U search for the lowest filling of the orbitals (28 atoms, 4 k-points, spin-polarised, light settings): 7 s on 4 vCPUs (AMD EPYC 9R05).", "HSE06 single point with band energies (28 atoms, 16 k-points, bands at 3 k-points, spin-polarised): 4.4 min on 32 vCPUs (AMD EPYC).", "r²SCAN single point with independent-particle optics, 2 runs (28 atoms, 200 k-points, spin-polarised): 2.1 min (1 k-point for the optics, 90 empty bands) and 59 min (165 empty bands) on 16 vCPUs (AMD EPYC).", "Together these used 19 vCPU-hours."]}}